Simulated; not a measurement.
{"formula": "Sr3Ag3Al", "space_group": "C2/m", "property": "plasma frequency and Fermi velocity", "method": {"name": "r²SCAN", "program": "The DFT code and BoltzTraP2 26.3.1", "known_error": "In our tests on 28 metals, its plasma frequencies missed the measured ones by 13% in the median and were mostly too high, most of all in the magnets Fe and FeSn, at 1.7 and 2.6 times the measured."}, "notes": ["BoltzTraP2 interpolated the bands from 2881 irreducible k-points. The sums over the Fermi surface are at 300 K, without spin–orbit coupling. The plasma frequency is Drude's, unscreened. All electrons are taken to have one mean free path λ, which isn't calculated. Correlations that make electrons heavier are left out."], "structure": {"cell": {"a": 11.874, "b": 4.635, "c": 15.805, "beta": 110.39}, "sites": [["Sr", "4i", 0.0268, 0, 0.3865], ["Sr", "4i", 0.1033, 0, 0.9209], ["Sr", "4i", 0.2488, 0, 0.237], ["Ag", "4i", 0.3586, 0, 0.4588], ["Ag", "4i", 0.396, 0, 0.9197], ["Ag", "4i", 0.4462, 0, 0.7554], ["Al", "4i", 0.2535, 0, 0.5884]], "relaxed_in": "r²SCAN", "starting_structure": "a calculated one from the Alexandria database"}, "values": {"plasma_frequency_eV": 2.72, "rms_fermi_velocity_1e5_m_per_s": 3.56, "resistivity_times_mean_free_path_1e-16_ohm_m2": 26.5, "lowest_plasma_frequency_eV": 1.99, "highest_plasma_frequency_eV": 3.04, "resistivity_times_mean_free_path_along_best_axis_1e-16_ohm_m2": 21.8, "resistivity_times_mean_free_path_along_worst_axis_1e-16_ohm_m2": 44.9}, "ground_state": {"method": "r²SCAN", "program": "dft", "energy_above_hull_meV_per_atom": 24, "magnetic_order": "none"}, "notes_on_the_results": {"notes": ["The plasma frequency is 3.04 eV at 10° from the normal to the ab plane, 3.02 along b and 1.99 at 10° from a, with a root mean square of 2.72. On their own k-mesh, these sums have 0.65 states per eV and atom at the Fermi level.", "The resistivity times λ is 21.8 × 10⁻¹⁶ Ω m² at 10° from the normal to the ab plane, 22.3 along b and 44.9 at 10° from a, with a harmonic mean of 26.5."]}, "run_times": {"this_property": ["r²SCAN single point with band energies, 13 runs (14 atoms, 120 k-points): from 12 s (bands at 64 k-points) to 64 s (bands at 320 k-points) on 16 vCPUs (AMD EPYC), summing to 9.7 min.", "BoltzTraP2, band interpolation and Boltzmann transport, 5 runs (14 atoms, 9 bands): from 2 s (64 irreducible k-points) to 44 s (2,881 irreducible k-points) on 4 vCPUs (AMD EPYC), summing to 60 s.", "Together these used 2.6 vCPU-hours."]}}